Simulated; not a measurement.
{"material": "rutile TiO₂ with 1 Ge for Ti in 8 formula units, as a (110) film clamped to the lattice of SnO₂", "wanted": "its permittivity, soft modes and gap, as a capacitor's dielectric", "series": ["rutile TiO₂ with 1 M for Ti in 8 formula units, as a (110) film clamped to the lattice of SnO₂: M changes", "rutile TiO₂ with 1 Ge for Ti in 8 formula units, as a (110) film clamped to the lattice of an electrode: the electrode changes", "rutile TiO₂ with 1 Ge for Ti in 8 formula units, as a (hkl) film clamped to the lattice of SnO₂: the film's plane changes"], "method": "Plane-wave PAW DFT in VASP 6.6.1 (a patched build, r10), at 0 K and without spin, in a neutral periodic cell, Ti₇GeO₁₆. It has a cutoff of 600 eV, mostly the GW potentials, a correction for Pulay stress, and 16 k-points, moved a quarter of a step off Γ. The learned potential PET-MAD searched for distortions from 33 shaken starts, and PBEsol relaxed its lowest 3 minima and went on from the lowest. Each functional relaxed the atoms and the lattice itself, and went on downhill wherever a vibration at Γ was unstable, alone or with a strain, whose stiffness was taken from the learned potential. So only distortions with this cell's period were tried. The film is a bulk cell with no surfaces, which can stretch and shear out of its plane. Its strain is counted from the stress-free cell's lattice in the same functional, with the shear that its dopants' order gives it, and is positive in tension. The electrode gives only its lattice, which is relaxed in that functional without spin. The misfit is between the two crystals' lattices, each averaged to its ideal phase's symmetry. Force constants are by central differences: along all 69 directions in PBEsol, and along the soft and polar ones (18 in r²SCAN+rVV10 and 20 in the LDA) in the others, with PBEsol's between the rest. Optical permittivities and Born charges are by perturbation theory, which VASP doesn't have for meta-GGAs. So each permittivity that is labelled r²SCAN+rVV10 has that functional's structure and forces, but PBEsol's optical part and Born charges on that structure. For fields of 1 MV/cm, the atoms are relaxed at fixed strain under the field's forces on their zero-field Born charges, with the symmetry that the field leaves. Gaps are on a finer mesh through Γ. A hybrid's is for the r²SCAN+rVV10 structure, as PBEsol's gap there plus the hybrid's change from it on a coarse mesh. The dielectric-dependent hybrid is PBE0 with its share of exact exchange set to 1 over PBEsol's mean optical permittivity there. In r²SCAN+rVV10 the force on an atom of Ge has a numerical ripple as it crosses the real-space grid. That was measured by sliding the whole crystal rigidly, at one k-point, and taken off the force constants, though some of it remains in the structure and in the values in a field. ", "definitions": "Permittivities are relative and at fixed strain, for one domain with classical ions at 0 K, and have no part from moving walls, hopping defects or carriers. a, b and c are the conventional axes of the ideal rutile structure, as this cell deforms them. Where it shears them, values along a, b and c are along the three perpendicular directions that lie nearest to them. A mean is a third of the trace. A numerical range is for every force constant being 0.1 eV/Å² stiffer or softer, and a permittivity is given as over a value where a direction that carries a dipole is too flat to resolve. The permittivity between two fields is the change in electric displacement over the change in field, each applied to the relaxed cell. An axis's soft mode is the lowest transverse vibration that gives at least a tenth of the ions' permittivity along it, or else the one that gives most. Where several give about a tenth, a slight change in the forces can change which that is. Even with no strain, a film's plane can split equal vibrations, and so their share. A negative frequency is an imaginary one. A polar distortion is one that allows a polarisation which the ions on their ideal sites wouldn't, and may be only a dopant's off-centring. Shifts are from the nearest ideal sites, less the anions' mean shift. Their polarisation has no part from the electrons, and includes that of the atoms that move around a dopant or vacancy, which isn't ferroelectricity. Space groups hold within 0.012 Å, and coordinations are Hoppe's effective ones. A cell's framework is the bonds of the cations on Ti's sites, up to 1.3 times each one's mean length. The cell counts as its phase while it keeps most of the ideal framework's bonds, gains few others, and keeps roughly its shape, so it may be tilted, distorted, or rebuilt around a dopant.", "known_errors": ["Against measurements, where the first method is judged by marks that were set beforehand. In these checks alone, a cell with any polar distortion counts as having a 1/ε of 0, since none of the measured crystals is ferroelectric.", "1/ε of rutile, anatase, SnO₂ and GeO₂ at room temperature, in r²SCAN+rVV10, PBEsol and the LDA: 7 values are off by a mean 27%, 31% and 21%, or with signs −23%, −31% and −19% (mark 20%). That misses.", "1/ε of rutile, titanates and BaZrO₃ under 50 K, in r²SCAN+rVV10, PBEsol and the LDA: 6 values are off by a mean 32%, 49% and 31%, or with signs −27%, −49% and −2.7% (mark 20%). That misses.", "1/ε between undoped oxides or their axes, in r²SCAN+rVV10, PBEsol and the LDA: 20 changes are off by 23%, 24% and 26% of their mean size (mark 50%); the sign is right in 20, 20 and 20 of 20 (mark 80%). That passes. Scored again afterwards, with each polar cell's own permittivity: 20 changes are off by 24%, 26% and 26% of their mean size; the sign is right in 20, 19 and 20 of 20.", "1/ε with doping or alloying, in rutile, perovskites and MgO, where Al in rutile has only a sign, in r²SCAN+rVV10, PBEsol and the LDA: 7 changes are off by 132%, 122% and 136% of their mean size (mark 50%); the sign is right in 8, 5 and 7 of 10 (mark 80%). That misses. Scored again afterwards, with each polar cell's own permittivity: 7 changes are off by 62%, 72% and 63% of their mean size; the sign is right in 8, 6 and 7 of 10.", "Anatase's soft mode under strain, with no measurement on strained rutile, in r²SCAN+rVV10, PBEsol and the LDA: 3 changes are off by 113%, 121% and 62% of their mean size (mark 50%); the sign is right in 3, 3 and 3 of 3 (mark 100%). That misses.", "SrTiO₃'s permittivity between ±1 MV/cm at room temperature, from a fit that is probably extrapolated, and which of two directions in rutile a field lowers more, in r²SCAN+rVV10, PBEsol and the LDA: 1 value is off by 39%, 54% and 17%, or with signs 39%, 54% and 17% (mark 30%); the sign is right in 1, 1 and 1 of 1 (mark 100%). That misses.", "Undoped oxides' soft modes at room temperature, in r²SCAN+rVV10, PBEsol and the LDA: 11 values are off by a mean 17%, 27% and 15%, or with signs −14%, −27% and −9% (mark 15%). That misses.", "Lattice constants from rutile to RuO₂, IrO₂ and SnO₂, in r²SCAN+rVV10, PBEsol and the LDA: 6 changes are off by 10%, 17% and 16% of their mean size (mark 20%); the sign is right in 6, 6 and 6 of 6 (mark 100%). That passes.", "Undoped oxides' lattice constants at room temperature, in r²SCAN+rVV10, PBEsol and the LDA: 12 values are off by a mean 0.2%, 0.3% and 1.2%, or with signs −0.2%, −0.3% and −1.2% (mark 0.5%). That passes.", "Undoped oxides' optical permittivity, which for the first method is PBEsol's on its structure, in r²SCAN+rVV10, PBEsol and the LDA: 7 values are off by a mean 15%, 16% and 15%, or with signs 15%, 16% and 15% (mark 10%). That misses.", "Undoped oxides' gaps, mostly optical ones, in HSE06, the dielectric-dependent hybrid, r²SCAN+rVV10, PBEsol and the LDA: 18 values are off by a mean 8%, 6%, 29%, 42% and 40%, or with signs −2.6%, 3.0%, −29%, −42% and −40% (mark 10%); 11 changes are off by 38%, 20%, 38%, 48% and 43% of their mean size (mark 50%); the sign is right in 10, 11, 10, 9 and 10 of 11 (mark 80%). That passes.", "Undoped rutile TiO₂ is much too soft here. Its permittivity in r²SCAN+rVV10 is about 270 along a and 440 along c, against a measured 90 and 167 at room temperature, and 115 and 251 at 4 K (Samara and Peercy). So it probably turns polar too readily with strain or dopants. In PBEsol even the stress-free crystal distorts, by its vibration at (½, ½, ¼), which the real one doesn't.", "A ferroelectric cell's permittivity is that of one frozen domain. So a dopant or strain that makes it more polar can lower it here, and yet raise it at room temperature, by bringing the Curie point nearer. No such permittivity has a check against measurements.", "A finer k-mesh moved a soft mode's force constant by up to 0.1 eV/Å² in rutile, anatase and SrTiO₃, which is about 3% of a permittivity of 100, and 30% of one of 1,000. Equivalent axes can differ by as much. Four cases were repeated whole on finer meshes, which moved their gaps by under 1%.", "In the first 63 repeats in Quantum ESPRESSO, with other potentials, PBEsol's 1/ε differed by a median 3%. Soft crystals differed more: KTaO₃'s permittivity was about 330 here and 2,500 there, and BaO's 109 and 75.", "A doped cell is one arrangement, and not an average over them. So the arrangement, and the cell's shape, can decide the sign of a change, and of a trend with the share.", "The learned potential slightly favours polar forms. Of the first 135 cells that were searched again from another seed, two ended lower, by 1 and 4 meV per formula unit. "], "doubts": ["Some of these results are doubtful; see the notes after them."], "static_permittivity_normal_to_the_film": {"r²SCAN+rVV10": 66.5, "PBEsol": 62.2, "LDA": 55.4}, "static_permittivity_along_a_b_c": {"r²SCAN+rVV10": [70.8, 62.2, 152], "PBEsol": [69.1, 56.8, 146], "LDA": [65.1, 56.7, 260]}, "mean_static_permittivity": {"r²SCAN+rVV10": 95.2, "PBEsol": 90.6, "LDA": 127}, "principal_static_permittivities": {"r²SCAN+rVV10": [62.1, 70.8, 153], "PBEsol": [55.0, 68.2, 149], "LDA": [53.9, 64.5, 263]}, "optical_permittivity_along_a_b_c": {"PBEsol on the r²SCAN+rVV10 structure": [6.48, 6.45, 7.15], "PBEsol": [6.36, 6.32, 6.97], "LDA": [6.54, 6.52, 7.12]}, "normal to the film": {"static_permittivity's_numerical_range": {"r²SCAN+rVV10": [64.4, 68.9], "PBEsol": [59.4, 65.8], "LDA": [53.8, 57.1]}, "permittivity_between_fields_of_±1_MV_per_cm": {"r²SCAN+rVV10": 68.2, "PBEsol": 64.0, "LDA": 56.9}, "polarisation_gained_in_each_field_uC_per_cm2": {"r²SCAN+rVV10": [6.39, 5.5], "PBEsol": [6.23, 4.92], "LDA": [5.36, 4.53]}, "energy_stored_in_each_field_J_per_cm3": {"r²SCAN+rVV10": [3.3, 2.71], "PBEsol": [3.23, 2.39], "LDA": [2.79, 2.23]}}, "soft_mode_along_a_b_c_per_cm": {"r²SCAN+rVV10": [125, 72, 72], "PBEsol": [67, 119, 67], "LDA": [134, 122, 58]}, "its_share_of_the_ions'_permittivity": {"r²SCAN+rVV10": [0.1, 0.12, 0.11], "PBEsol": [0.17, 0.18, 0.56], "LDA": [0.14, 0.12, 0.75]}, "the_cell's_lowest_and_highest_optical_vibration_per_cm": {"PBEsol": [67, 798]}, "gap_eV": {"r²SCAN+rVV10": 2.25, "PBEsol": 1.93, "LDA": 1.88, "HSE06": 3.49, "dielectric-dependent hybrid": 3.26}, "dielectric-dependent_hybrid's_share_of_exact_exchange": 0.149, "space_group": {"r²SCAN+rVV10": "P1, with a polar distortion", "PBEsol": "P1, with a polar distortion", "LDA": "P1, with a polar distortion"}, "a_b_c_A": {"r²SCAN+rVV10": [4.57, 4.57, 3.201], "PBEsol": [4.577, 4.579, 3.211], "LDA": [4.536, 4.533, 3.192]}, "angles_deg": {"r²SCAN+rVV10": [90.0, 90.0, 94.3], "PBEsol": [90.2, 90.2, 94.6], "LDA": [90.0, 90.0, 94.8]}, "volume_per_formula_unit_A3": {"r²SCAN+rVV10": 33.33, "PBEsol": 33.54, "LDA": 32.7}, "mean_polar_shift_of_Ti_along_a_b_c_A": {"r²SCAN+rVV10": [-0.039, 0.033, 0.12], "PBEsol": [-0.043, 0.033, 0.129], "LDA": [-0.043, 0.031, 0.158]}, "polarisation_of_the_ions'_shifts_by_formal_charges_uC_per_cm2": {"r²SCAN+rVV10": 20.7, "PBEsol": 21.7, "LDA": 27.8}, "as_a_film": {"normal_along_a_b_c": [0.71, 0.71, 0.0], "electrode's_a_c_A": {"r²SCAN+rVV10": [4.747, 3.201], "PBEsol": [4.769, 3.211], "LDA": [4.724, 3.192]}, "strain_of_a_c_that_sets_the_plane_percent": {"r²SCAN+rVV10": [4.01, 8.7], "PBEsol": [4.22, 9.37], "LDA": [4.23, 9.47]}, "mean_stress_in_the_plane_GPa": {"r²SCAN+rVV10": 19.1, "PBEsol": 17.5, "LDA": 20.3}, "energy_over_the_stress-free_cell_meV_per_formula_unit": {"r²SCAN+rVV10": 322.7, "PBEsol": 322.3, "LDA": 364.8}}, "what_explains_them_in_r²SCAN+rVV10": {"by_element": {"Ti": {"mean_bond_A": 1.938, "shortest_bond_A": 1.755, "coordination": 4.8, "largest_shift_A": 0.37, "mean_PBEsol_born_charge_along_a_b_c_e": [5.55, 5.52, 6.11]}, "Ge": {"mean_bond_A": 1.954, "shortest_bond_A": 1.919, "coordination": 6.0, "largest_shift_A": 0.12, "mean_PBEsol_born_charge_along_a_b_c_e": [4.92, 4.94, 5.39]}, "O": {"largest_shift_A": 0.22, "mean_PBEsol_born_charge_along_a_b_c_e": [-2.74, -2.72, -3.01]}}, "framework's_bonds": {"ideal": 48, "lost": 2, "new": 0}, "valence_edge": {"over_the_mean_potential_at_the_oxygen_cores_eV": 122.69, "elements'_shares": {"O": 0.99}}, "conduction_edge": {"over_the_mean_potential_at_the_oxygen_cores_eV": 124.94, "elements'_shares": {"Ti": 0.86, "O": 0.08, "Ge": 0.05}}}, "changes": {"from": "rutile TiO₂ with 1 Ge for Ti in 8 formula units, as a (110) film at 0% biaxial strain", "1000 over the static permittivity normal to the film": {"r²SCAN+rVV10": 6.3, "PBEsol": 5.9, "LDA": 10.4, "methods_agree_on_the_sign": "yes"}, "1000 over the mean static permittivity": {"r²SCAN+rVV10": 3.1, "PBEsol": 4.8, "LDA": 0.5, "methods_agree_on_the_sign": "yes"}, "the permittivity between fields of ±1 MV/cm normal to the film": {"r²SCAN+rVV10": -147.8, "PBEsol": -50.0, "LDA": -140.1, "methods_agree_on_the_sign": "yes"}, "the gap, in eV": {"r²SCAN+rVV10": 0.02, "PBEsol": 0.06, "LDA": 0.08, "HSE06": 0.03, "dielectric-dependent hybrid": 0.13, "methods_agree_on_the_sign": "too close to tell"}}, "r²SCAN+rVV10_structure": {"cell_A": [[4.393, 4.394, -0.004], [4.74, -4.74, 0.0], [-4.564, 0.175, -6.4]], "fractional_positions": {"Ti": "0.3718 0.9159 0.7590; 0.8668 0.3380 0.7564; 0.2394 0.2676 0.4717; 0.6457 0.1043 0.2586; 0.9860 0.9425 0.9700; 0.7319 0.7021 0.4671; 0.4829 0.5148 0.9733", "Ge": "0.1304 0.6476 0.2576", "O": "0.3885 0.1919 0.7760; 0.3714 0.5622 0.7436; 0.0540 0.7669 0.4944; 0.4406 0.7650 0.4911; 0.1401 0.3596 0.2790; 0.1197 0.9320 0.2404; 0.2025 0.5160 0.0181; 0.8847 0.0843 0.7743; 0.8671 0.6742 0.7370; 0.5593 0.2368 0.5070; 0.9472 0.2351 0.5038; 0.6349 0.4226 0.2679; 0.3013 0.9940 0.9945; 0.6946 0.9980 0.0017; 0.6234 0.8152 0.2416; 0.8157 0.5135 0.0157"}}, "notes_on_the_results": {"doubts": ["The dopants have one of several orientations to the film, the same at every strain. In the stress-free cell, PBEsol's permittivity is 97.4 normal to this plane, and 97.4 to 184 over the planes that are equivalent without dopants or distortions.", "In r²SCAN+rVV10, PBEsol and the LDA the cell is polar, so its permittivity may be a frozen ferroelectric's, and far from that at room temperature."]}, "run_times": ["a search with the learned potential PET-MAD, 3 runs (12 to 24 atoms): 35 to 160 s each on 16 vCPUs (AMD EPYC).", "PBEsol relaxation in VASP, 8 runs (12 to 24 atoms): 206 to 733 s each on 16 vCPUs (AMD EPYC, Intel Xeon).", "PBEsol forces on displaced atoms in VASP, 16 runs (24 atoms): 695 to 3,914 s each on 16 vCPUs (AMD EPYC, Intel Xeon).", "r²SCAN+rVV10 relaxation in VASP, 5 runs (12 to 24 atoms): 706 to 2,184 s each on 16 vCPUs (AMD EPYC).", "PBEsol permittivity and Born charges by perturbation theory in VASP, 3 runs (24 atoms): 1,101 to 2,033 s each on 16 vCPUs (AMD EPYC).", "r²SCAN+rVV10 forces on displaced atoms in VASP, 15 runs (24 atoms): 444 to 1,350 s each on 16 vCPUs (AMD EPYC, Intel Xeon).", "r²SCAN+rVV10 forces on a crystal that slides across the grid in VASP, 3 runs (24 atoms): 298 to 1,007 s each on 16 vCPUs (AMD EPYC, Intel Xeon).", "r²SCAN+rVV10 relaxation under constant forces in VASP, 2 runs (24 atoms): 1,183 to 1,357 s each on 16 vCPUs (AMD EPYC).", "r²SCAN+rVV10 levels on a fine mesh in VASP (24 atoms): 688 s on 16 vCPUs (AMD EPYC).", "PBEsol relaxation under constant forces in VASP, 2 runs (24 atoms): 354 to 444 s each on 16 vCPUs (AMD EPYC).", "PBEsol levels on a fine mesh in VASP, 3 runs (24 atoms): 172 to 289 s each on 16 vCPUs (AMD EPYC, Intel Xeon).", "LDA relaxation in VASP, 4 runs (12 to 24 atoms): 260 to 1,402 s each on 16 vCPUs (AMD EPYC).", "LDA forces on displaced atoms in VASP, 6 runs (24 atoms): 418 to 752 s each on 16 vCPUs (AMD EPYC, Intel Xeon).", "LDA permittivity and Born charges by perturbation theory in VASP (24 atoms): 1,261 s on 16 vCPUs (AMD EPYC).", "LDA relaxation under constant forces in VASP, 2 runs (24 atoms): 331 to 355 s each on 16 vCPUs (AMD EPYC).", "LDA levels on a fine mesh in VASP (24 atoms): 272 s on 16 vCPUs (AMD EPYC).", "HSE06 single point in VASP, 2 runs (24 atoms): 470 to 959 s each on 32 vCPUs (AMD EPYC, Intel Xeon).", "dielectric-dependent hybrid single point in VASP (24 atoms): 480 s on 32 vCPUs (Intel Xeon)."]}